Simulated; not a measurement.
{"reaction": "TiCl2(NH2)2 → TiCl(NH2)2 + Cl", "what": "Loss of Cl from diamidodichlorotitanium as a radical, in the gas", "ligands": {"NH2": "amido"}, "about": "Each species is calculated as one uncharged molecule in vacuum, in its lowest form found, whatever its form in a real solid, liquid or vapour. Molecules are chosen to fill series, and some have never been made.", "series": ["Loss of Cl from MCl2(NH2)2 as a radical, in the gas", "Loss of Cl from TiCl2Z2 as a radical, in the gas", "Loss of Cl from TiClₙ(NH2)₄₋ₙ as a radical, in the gas"], "method": {"program": "The DFT code, in Gaussian basis sets, with all electrons and scalar relativity (X2C).", "structures": "Shapes, conformers and spins were searched with the learned potential OrbMol-v2. The lowest few of each spin were then relaxed in PBE0-D3(BJ), which also gave the harmonic vibrations. That used x2c-TZVPPall on C and H, and the energies' basis on other atoms.", "energies": "Single points on those structures, each with a search for lower electronic states, in x2c-TZVPPall (quadruple zeta from K on) with added diffuse functions, and with no counterpoise correction. Open shells are unrestricted, and so is a singlet where that lowers it. Each species has the spin that is lowest in ωB97M-V, which is the main method. ωB97M(2) is a double hybrid. Its second-order term can fail badly for a partly filled d shell, above all in the first row.", "CCSD(T)": "On restricted Hartree–Fock orbitals, in x2c-TZVPPall, plus MP2's change on going to x2c-QZVPPall with added diffuse functions. Hf to Hg instead have cc-pwCVTZ-PP and cc-pwCVQZ-PP, with core potentials. The valence is correlated, with any shells just under it, and the rest is frozen. It isn't extrapolated to a complete basis.", "thermal_terms": "An ideal gas at 1 bar, of rigid rotors with PBE0-D3(BJ)'s unscaled harmonic vibrations. The entropy of modes under about 100 cm⁻¹ is damped by Grimme's formula. Only one conformer counts, so entropies and free energies of floppy molecules are rough. All the methods share these terms, and the spin–orbit shift.", "charges_and_bond_orders": "Intrinsic charges and spin populations come from the DFT code's own form of intrinsic atomic orbitals, and bond orders are Wiberg–Mayer indices in similar orbitals.", "spin_orbit_coupling": "Only degenerate radicals' first-order lowering is counted, from their PBE0 orbitals, or for a free atom from the DFT code's built-in PBE atom."}, "check_against_measurements": "On 30 measured transition metals' bond enthalpies (nearly all to F, Cl or methyl, and none of them to Zr or Hf), ωB97M-V is off by a mean of 18 kJ/mol (4.8%), and passes the marks that were set beforehand. Its changes between like molecules are 23% off, and 47 of the 49 clear ones have the right sign. The other methods' mean errors are PBE0-D3(BJ) 3.7%, r²SCAN-D4 6.2%, ωB97M(2) 5.3%, CCSD(T) 3.8% on 25. CCSD(T)'s leaves out 1 case with a free Cu atom or opposed spins, withheld by a rule made after this check showed that such values can be far off.", "check_of_the_search": "Of 139 random reactions that were searched again, with 2.5 times the effort and other random starts, 0 of 263 species and 2 of 32 saddles came out over 4 kJ/mol lower. The largest fall in a barrier was 41 kJ/mol (13%). The reaction enthalpies moved by a mean of 0.1 kJ/mol (0.04%). That leaves out 1 whose repeat hadn't ended.", "products_less_reactants": {"enthalpy_at_298_K_kJ_per_mol": {"ωB97M-V": 396.6, "PBE0-D3(BJ)": 408.2, "r²SCAN-D4": 436.7, "ωB97M(2)": 414.8, "CCSD(T)": 414.5}, "agreement": "The 5 values agree on its sign. They span 40 kJ/mol, or 10% of ωB97M-V's.", "its_parts_kJ_per_mol": {"ωB97M-V electronic energy": 403.9, "spin–orbit shift": -3.7, "PBE0-D3(BJ) zero-point energy": -6.8, "heating to 298 K": 3.2}, "PBE0-D3(BJ)_entropy_at_298_K_J_per_mol_K": 137, "ωB97M-V_Gibbs_energy_at_1_bar_kJ_per_mol": {"298 K": 356, "500 K": 328, "700 K": 300}, "D3(BJ)_dispersion's_part_of_PBE0's_value_kJ_per_mol": 8.2}, "the_broken_bond_in_PBE0-D3(BJ)": {"ligand": "Cl", "distances_Å": {"Ti–Cl": 2.21}, "bond_order": 0.93, "relaxed_force_constant_N_per_m": 228, "ligand's_intrinsic_charge_e": -0.41, "ligand's_Bader_charge_e": -0.61, "electronic_energy_to_part_the_unrelaxed_fragments_kJ_per_mol": 454, "their_relaxation_afterwards_kJ_per_mol": {"the rest": -39, "the ligand": 0}}, "ceilings_on_the_rate": {"method": "A rough ceiling, as no path was searched: the equilibrium constant, times the rate at which the two products would rejoin if every collision of hard spheres 5 Å across did so, and at most kT/h. A barrier to rejoining, a change of spin or the need to line up makes the real rate lower, perhaps by powers of ten. It's the forward rate alone, in the high-pressure limit, so a small molecule at a reactor's pressure can be far slower, and a surface far faster. The rates aren't checked against measurements, and an error of 10 kJ/mol changes one 8-fold at 300 °C. The methods share their entropies, whose error can be tenfold too, and isn't in the spread.", "200 °C": {"log10_of_the_rate_per_s": {"ωB97M-V": -26.7, "PBE0-D3(BJ)": -28.0, "r²SCAN-D4": -31.1, "ωB97M(2)": -28.7, "CCSD(T)": -28.7}, "spread_across_methods_in_powers_of_ten": 4.4, "in_ωB97M-V": {"set_by": "the products' parting", "ΔH_kJ_per_mol": 397, "log10_of_the_prefactor_of_exp(−ΔH/RT)_per_s": 17.1}}, "300 °C": {"log10_of_the_rate_per_s": {"ωB97M-V": -19.1, "PBE0-D3(BJ)": -20.2, "r²SCAN-D4": -22.8, "ωB97M(2)": -20.8, "CCSD(T)": -20.7}, "spread_across_methods_in_powers_of_ten": 3.7, "in_ωB97M-V": {"set_by": "the products' parting", "ΔH_kJ_per_mol": 397, "log10_of_the_prefactor_of_exp(−ΔH/RT)_per_s": 17.1}}, "400 °C": {"log10_of_the_rate_per_s": {"ωB97M-V": -13.8, "PBE0-D3(BJ)": -14.7, "r²SCAN-D4": -16.9, "ωB97M(2)": -15.2, "CCSD(T)": -15.2}, "spread_across_methods_in_powers_of_ten": 3.1, "in_ωB97M-V": {"set_by": "the products' parting", "ΔH_kJ_per_mol": 397, "log10_of_the_prefactor_of_exp(−ΔH/RT)_per_s": 17.0}}}, "species": [{"species": "TiCl2(NH2)2", "name": "diamidodichlorotitanium", "formula": "H4Cl2N2Ti", "spin": "singlet", "starts_relaxed": {"by the learned potential": 32, "by DFT, until clearly higher": 1}, "in_PBE0-D3(BJ)": {"bonds_to_the_centre": [{"ligand": "Cl", "count": 2, "distances_Å": {"Ti–Cl": 2.21}, "bond_order": 0.93, "relaxed_force_constant_N_per_m": 228, "ligand's_intrinsic_charge_e": -0.41}, {"ligand": "NH2", "count": 2, "distances_Å": {"Ti–N": 1.857}, "bond_order": 1.16, "relaxed_force_constant_N_per_m": 367, "ligand's_intrinsic_charge_e": -0.25}], "angles_degrees": {"Cl–Ti–Cl": [113], "Cl–Ti–N": [109, 110], "N–Ti–N": [106]}, "centre's_charge_e": {"intrinsic": 1.32, "Bader": 2.13}, "dipole_moment_D": 3.44, "highest_filled_level_eV": -7.93, "orbital_gap_eV": 5.63, "zero_point_energy_kJ_per_mol": 137.9, "entropy_at_298_K_J_per_mol_K": 382, "strongest_harmonic_infrared_bands_[cm⁻¹,km/mol]": [[440, 140], [545, 194], [734, 158], [746, 151], [3560, 166]], "atoms_Å": "Ti 0.000 0.000 0.000; Cl 1.951 0.384 -0.965; Cl -1.509 1.538 -0.492; N 0.229 -0.067 1.842; H 0.565 0.720 2.381; H 0.047 -0.858 2.441; N -0.625 -1.673 -0.487; H -0.037 -2.425 -0.820; H -1.602 -1.902 -0.607"}}, {"species": "TiCl(NH2)2", "name": "diamidochlorotitanium", "formula": "H4ClN2Ti", "spin": "doublet", "⟨S²⟩_in_ωB97M-V": 0.753, "starts_relaxed": {"by the learned potential": 32, "by DFT, until clearly higher": 5}, "in_PBE0-D3(BJ)": {"bonds_to_the_centre": [{"ligand": "Cl", "count": 1, "distances_Å": {"Ti–Cl": 2.235}, "bond_order": 0.87, "relaxed_force_constant_N_per_m": 210, "ligand's_intrinsic_charge_e": -0.49}, {"ligand": "NH2", "count": 2, "distances_Å": {"Ti–N": 1.888}, "bond_order": 1.08, "relaxed_force_constant_N_per_m": 331, "ligand's_intrinsic_charge_e": -0.36}], "angles_degrees": {"Cl–Ti–N": [121], "N–Ti–N": [118]}, "centre's_charge_e": {"intrinsic": 1.21, "Bader": 1.81}, "centre's_intrinsic_spin_population": 1.09, "dipole_moment_D": 3.18, "highest_filled_level_eV": -5.79, "orbital_gap_eV": 4.49, "zero_point_energy_kJ_per_mol": 131.0, "entropy_at_298_K_J_per_mol_K": 354, "strongest_harmonic_infrared_bands_[cm⁻¹,km/mol]": [[470, 270], [683, 143], [726, 224], [1523, 64], [3556, 103]], "atoms_Å": "Ti 0.000 0.000 0.000; Cl -0.465 -2.146 0.418; N 1.088 0.493 -1.462; H 1.518 -0.136 -2.127; H 1.338 1.442 -1.707; N -0.683 1.376 1.098; H -1.275 1.256 1.909; H -0.512 2.364 0.965"}}, {"species": "Cl", "name": "chlorine atom", "formula": "Cl", "smiles": "[Cl]", "spin": "doublet", "⟨S²⟩_in_ωB97M-V": 0.752}], "run_times": ["search over shapes, conformers and spins, with the learned potential OrbMol-v2, 2 runs (8 to 9 atoms): 40 to 51 s each on 4 vCPUs (AMD EPYC).", "PBE0-D3(BJ) relaxations and vibrations, in the DFT code, 3 runs (1 to 9 atoms): 5 to 626 s each on 4 vCPUs (AMD EPYC, Intel Xeon).", "single points in four functionals, with PBE0's charges and bond orders, in the DFT code, 3 runs (1 to 9 atoms): 7 to 142 s each on 4 vCPUs (AMD EPYC, Intel Xeon).", "CCSD(T) in a triple-zeta basis, and MP2 in a quadruple-zeta one, in the DFT code (9 atoms): 28 s on 16 vCPUs (AMD EPYC).", "CCSD(T) in a triple-zeta basis, and MP2 in a quadruple-zeta one, in the DFT code (8 atoms): 195 s on 8 vCPUs (AMD EPYC).", "CCSD(T) in a triple-zeta basis, and MP2 in a quadruple-zeta one, in the DFT code (1 atoms): 4 s on 4 vCPUs (AMD EPYC).", "PBE0-D3(BJ) single points of the two unrelaxed fragments, in the DFT code (8 atoms): 11 s on 4 vCPUs (AMD EPYC)."]}